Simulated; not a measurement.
{"formula": "BaErCuSe3", "space_group": "Cmcm", "property": "electronic permittivity and Born charges", "method": {"name": "HSE06 perturbation theory, with the ions held, on the structure from r²SCAN+rVV10", "program": "our DFT code", "known_error": "In our tests of HSE06 on 19 crystals without moments, the electronic permittivity was typically 2% from the measured one, and at worst 35% too low, but no tested crystal had 4f in the core."}, "notes": ["The structure's stability wasn't tested in HSE06.", "The remaining notes are on the crystal's structure and ground state.", "Er is calculated as trivalent, with its 4f electrons held in the core, so their moment and levels are left out. Its PAW file is pslibrary's, regenerated with an added f projector that was set by agreement with VASP.", "r²SCAN+rVV10 puts Cu's and Ag's filled d levels too high, so such a compound's gap is typically 0.6 to 1.1 eV too narrow, and can close."], "caution": "Some of these results are doubtful; see the notes after them.", "values": {"electronic_permittivity": null, "refractive_index": null, "principal_refractive_indices": null, "birefringence": null, "reflectance_below_the_gap": null, "electronic_polarisability_Å3_per_formula_unit": null, "electronic_permittivity_tensor": null, "born_charges_e": null}, "structure": {"cell": {"a": 4.121, "b": 13.897, "c": 10.49}, "sites": [["Ba", "4c", 0, 0.2536, 0.25], ["Er", "4a", 0, 0, 0], ["Cu", "4c", 0, 0.5329, 0.25], ["Se", "4c", 0, 0.9325, 0.25], ["Se", "8f", 0, 0.366, 0.5594]], "relaxed_in": "r²SCAN+rVV10", "starting_structure": "a calculated one from the Open Quantum Materials Database"}, "ground_state": {"method": "r²SCAN+rVV10", "program": "our DFT code", "energy_above_hull_meV_per_atom": 0, "magnetic_order_without_4f_moments": "none"}, "notes_on_the_results": {"notes": ["The numbers that follow are only as calculated, and are too unsure to count as results. The response to a field didn't converge with the k-points of our usual mesh, and a run on a finer one gave no result.", "Electronic permittivity ε∞, with the ions held: 6.55 along a, 5.94 along b and 6.57 along c, with a mean of 6.35. Well below the gap and above the vibrations, the mean gives a refractive index of 2.520, and the birefringence is 0.125.", "Born charges in e, as means over directions: Ba +2.93 (principal values +2.59, +2.62 and +3.59), Er +3.72 (principal values +2.40, +4.32 and +4.46), Cu +0.52, Se1 −2.36 (principal values −3.11, −2.02 and −1.94), Se2 −2.41 (principal values −2.75, −2.54 and −1.94).", "Where the gap without exact exchange is narrow or closed, as it is here, HSE06's electronic permittivity can be far off."]}, "run_times": {"this_property": ["Our DFT code, HSE06 single point (12 atoms, 48 k-points): 4.0 min on 16 vCPUs (AMD EPYC).", "Our DFT code, HSE06 DFPT permittivity and Born charges with their ground state (12 atoms, 48 k-points): 24 min on 32 vCPUs (AMD EPYC).", "Our DFT code, r²SCAN DFPT permittivity and Born charges with their ground state, 2 runs (12 atoms): 2.5 min (48 k-points) and 6.2 min (96 k-points, 96-point k-mesh for the field's response in a reduced basis) on 16 vCPUs (AMD EPYC).", "Our DFT code, HSE06 DFPT permittivity and Born charges with their ground state, unfinished (12 atoms, 108 k-points): 10 h on 32 vCPUs (AMD EPYC).", "Together these used 336 vCPU-hours."]}}